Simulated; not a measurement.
{"formula": "Y2Cu2Sn", "space_group": "P4/mbm", "property": "Bader charges", "method": {"name": "r²SCAN, with Bader's analysis of the density", "program": "our DFT code", "known_error": "In our tests on over 100 crystals, our DFT code's and VASP's mean charges of an element differed by 0.01 e in the median, and by about 0.3 e at most, in perchlorates, where our DFT code's match a calculation with all the electrons."}, "notes": ["A Bader charge is not an oxidation state: in a salt it's usually smaller, and in an alloy it also counts how the atoms share the space.", "Our own script averages the atoms' charges, and gives any maximum of the density on a bond between two like atoms of a non-metal or metalloid to those atoms.", "Electrons between the atoms, as in an electride, count as an atom's unless the density has a maximum there.", "The values leave out spin–orbit coupling."], "caution": "The crystal's structure or ground state is in some doubt; see the notes after the results.", "values": {"mean_charges_e": {"Y": 1.59, "Cu": -1.1, "Sn": -0.99}, "mean_basin_volumes_Å3": {"Y": 16.1, "Cu": 20.8, "Sn": 31.1}}, "structure": {"cell": {"a": 7.403, "c": 3.827}, "sites": [["Y", "4g", 0.1727, 0.6727, 0], ["Cu", "4h", 0.3807, 0.8807, 0.5], ["Sn", "2b", 0, 0, 0.5]], "relaxed_in": "r²SCAN", "starting_structure": "a calculated one from the Alexandria database"}, "ground_state": {"method": "r²SCAN", "program": "our DFT code", "energy_above_hull_meV_per_atom": 55, "magnetic_order": "none"}, "notes_on_the_results": {"notes": ["The remaining notes are on the crystal's structure and ground state.", "Another structure of this formula, one from Alexandria in space group Cmmm, lies 13 meV per atom below the crystal."]}, "run_times": {"this_property": ["Our DFT code, r²SCAN single point with Bader charges (10 atoms, 448 k-points): 20 s on 4 vCPUs (AMD EPYC)."]}}